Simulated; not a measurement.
{"formula": "TlCr(PO4)2", "space_group": "R-3", "property": "magnetic ordering temperature, exchange couplings and magnons", "method": {"name": "r²SCAN linear response, with a classical Monte Carlo", "program": "The DFT code and UppASD 6.0.2"}, "notes": ["The spins are turned slightly, with all the electrons free to relax, and the energy is mapped on E = −Σ J e·e over pairs of unit vectors, so a positive J favours parallel spins.", "The response leaves out the U with which the crystal was relaxed.", "The Curie–Weiss temperature is much rougher than an ordering temperature, and can have the wrong sign where couplings compete.", "A coupling's neighbours are the number of such pairs that an atom of its first site has, on average.", "An element's sites are numbered as they come in the structure.", "The values leave out spin–orbit coupling.", "The remaining notes are on the crystal's structure and ground state.", "r²SCAN+U can choose the wrong magnetic order, or give one to a crystal that really has none."], "caution": "Some of these results are doubtful; see the notes after them.", "values": {"curie_temperature_K": 166, "mean_field_temperature_K": 214, "curie_weiss_temperature_K": 214, "model_keeps_the_order": true, "magnon_bandwidth_meV": 147, "spin_wave_stiffness_meV_Å2": 689, "exchange_stiffness_pJ_per_m": 1.9, "mean_spins_with_what_they_induce_μB": {"Cr": 1.01}, "chief_couplings": [{"pair": "Cr–Cr", "distance_Å": 4.73, "neighbours": 6, "J_meV": 7.25}, {"pair": "Cr–Cr", "distance_Å": 8.1, "neighbours": 6, "J_meV": 0.36}, {"pair": "Cr–Cr", "distance_Å": 8.19, "neighbours": 6, "J_meV": 0.5}, {"pair": "Cr–Cr", "distance_Å": 10.5, "neighbours": 12, "J_meV": 0.22}]}, "structure": {"cell": {"a": 4.727, "c": 22.874}, "sites": [["Tl", "3a", 0, 0, 0], ["Cr", "3b", 0, 0, 0.5], ["P", "6c", 0, 0, 0.2368], ["O", "6c", 0, 0, 0.3038], ["O", "18f", 0.0091, 0.3762, 0.882]], "relaxed_in": "r²SCAN+U (U = 1 eV on Cr)", "starting_structure": "a calculated one from the Alexandria database"}, "ground_state": {"method": "r²SCAN+U", "program": "dft", "energy_above_hull_meV_per_atom": 119, "magnetic_order": "ferromagnetic"}, "notes_on_the_results": {"notes": ["An oxide or a halide without a gap is often a false metal, whose couplings can be far from the real crystal's.", "In this calculation it is a metal. The moments on Tl (0.25 μB) and O1 (0.22 μB) count as induced, and not as spins. Induced moments are by Hirshfeld's partitioning.", "All of one atom's couplings add up to: Cr +55.4 meV. The model fades them out between 12 and 24 Å, and each sum is of the faded ones, though the chief couplings are given whole.", "In the model this order is stable against every small turn, so no spiral, canting or other order lies lower.", "Moments this small change their size as they turn, which the model leaves out, so the temperatures may be wrong by a factor of two or more.", "The magnons are from linear spin-wave theory without anisotropy. Their stiffness is the geometric mean of three principal values that run from 470 to 840 meV Å². The higher magnons would be broadened by the electrons' spin flips. The model holds these small moments at a fixed size, so its magnons may be far off.", "The response is on a k-mesh of 648 points, with a smearing of 0.1 eV.", "A metal's distant couplings converge slowly. In our test on 142 metals of up to 16 atoms, by the force theorem, a k-mesh 1.5 times as fine, with the couplings faded out by 36 Å, changed the mean-field temperature by a median 1%. It changed those stiffnesses and magnon speeds that we would give as values by a median 3%, and one in ten by over 14%, and it reversed the order's stability against small turns in 9 of the metals.", "The remaining notes are on the crystal's structure and ground state.", "The crystal comes out as a metal with its U, which suits insulators: a U favours moments, and an order of charges or orbitals that would open a gap can be missed."]}, "run_times": {"this_property": ["r²SCAN single point (12 atoms, 108 k-points, spin-polarised, light settings): 17 s on 4 vCPUs (Intel Xeon).", "r²SCAN single point with exchange couplings (12 atoms, 648 k-points, spin-polarised): 8.3 min on 8 vCPUs (Intel Xeon).", "UppASD, classical Heisenberg Monte Carlo temperature scan with the model's ground state and spin waves (1 spin and 190 couplings per cell, supercells of some thousands of spins): 2.8 min on 2 vCPUs (Intel Xeon).", "Together these used 73 vCPU-minutes."]}}